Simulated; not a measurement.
{"formula": "CsErZnTe3", "space_group": "Cmcm", "property": "Bader charges", "method": {"name": "r²SCAN+rVV10, with Bader's analysis of the density", "program": "our DFT code", "known_error": "In our tests on ten compounds of lanthanides with 4f in the core, our DFT code's charge on the lanthanide was 0.03 to 0.08 e higher than VASP's, and no other element's differed by more."}, "notes": ["Sites are numbered by element in the order of the structure's list, and are given only where an element's atoms differ by 0.05 e or more.", "A Bader charge is not an oxidation state: in a salt it's usually smaller, and in an alloy it also counts how the atoms share the space.", "Our own script averages the atoms' charges, and gives any maximum of the density on a bond between two like atoms of a non-metal or metalloid to those atoms.", "The values leave out spin–orbit coupling.", "The remaining notes are on the crystal's structure and ground state.", "Er is calculated as trivalent, with its 4f electrons held in the core, so their moment and levels are left out. Its PAW file is pslibrary's, regenerated with an added f projector that was set by agreement with VASP.", "The gap in r²SCAN+rVV10 is typically 20 to 30% too narrow, by our tests.", "With spin–orbit coupling a gap in r²SCAN+rVV10 is usually too narrow, so it needn't be nearer the real one than the gap without.", "The ground state's values with spin–orbit coupling are our DFT code's without it, plus the changes that VASP finds in r²SCAN, since our DFT code can't add it with our PAW files that hold 4f electrons in the core."], "caution": "The crystal's structure or ground state is in some doubt; see the notes after the results.", "structure": {"cell": {"a": 4.353, "b": 16.746, "c": 11.537}, "sites": [["Cs", "4c", 0, 0.2552, 0.25], ["Er", "4a", 0, 0, 0], ["Zn", "4c", 0, 0.5402, 0.25], ["Te", "4c", 0, 0.942, 0.25], ["Te", "8f", 0, 0.3779, 0.5555]], "relaxed_in": "r²SCAN+rVV10", "starting_structure": "a measured one from the Crystallography Open Database"}, "values": {"mean_charges_e": {"Cs": 0.78, "Er": 1.8, "Zn": 0.53, "Te": -1.04}, "charges_of_unlike_sites_e": {"Te1": -1.0, "Te2": -1.06}, "mean_basin_volumes_Å3": {"Cs": 38.8, "Er": 16.7, "Zn": 16.3, "Te": 46.2}}, "ground_state": {"method": "r²SCAN+rVV10", "program": "our DFT code", "energy_above_hull_meV_per_atom": 0, "magnetic_order_without_4f_moments": "none"}, "notes_on_the_results": {"notes": ["The remaining notes are on the crystal's structure and ground state.", "The ground state's band edges weren't searched for again with spin–orbit coupling, so its gap with that may be too wide."]}, "run_times": {"this_property": ["Our DFT code, r²SCAN+rVV10 single point with Bader charges (12 atoms, 120 k-points): 43 s on 4 vCPUs (AMD EPYC)."]}}